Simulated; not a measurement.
{"property": "adsorption energy", "adsorbate": "SiH3", "adsorbate_name": "silyl radical", "adsorbate_formula": "H3Si", "surface": "bare monoclinic ZrO₂(-111)", "series": ["Adsorption of SiHx on bare monoclinic ZrO₂(-111), changing the number of H", "Adsorption of SiH3 on bare oxides, changing the oxide"], "definition": "The energy of the slab with one adsorbate, less those of the relaxed clean slab and the free adsorbate, so that a negative one means binding. It has no zero-point, thermal or spin–orbit term.", "method": "Plane-wave PAW DFT, with a dipole correction and Gaussian smearing of 0.01 eV, extrapolated to none. r²SCAN+rVV10 relaxed the slabs at a cutoff of 570 eV with the Γ point. rev-vdW-DF2, RPBE-D3, HSE06-D3 and ωB97M-V are self-consistent single points on those structures, at 510 eV (570 for ωB97M-V). D3 is the dftd3 library's, with zero damping for RPBE and Becke–Johnson damping for HSE06. The free adsorbate is in a box, at Γ. The DFT code's cutoffs are the middle of a smooth edge, and its single points have its search for lower electronic states. Its runs with the adsorbate are spin-polarised, with the total moment held.", "slab": "The slab was cut from the bulk crystal, with 3 trilayers, of which the lowest is held. Its back is bare and relaxed. Its cell has 72 O and 36 Zr, and one adsorbate on one side, which is 0.75 per nm².", "search": "The learned potential PET-MAD with D3 proposed poses from 80 starts and 48 further moves. DFT took a few steps in 10 trials, and went on to relax 4. The search was for the whole molecule, and didn't look for its reactions, whose products may lie much lower. Starts were put in contact, so a barrier may lie between the gas and a structure here.", "known_errors": "Against 25 measured energies of small molecules on bare MgO, TiO₂ and ZnO, r²SCAN+rVV10 passed our check. It missed them by 0.12 eV on average (20% of their mean), always binding too strongly, and changes between like cases by 0.08 eV (23%). The other methods' errors in the energies were 9% in rev-vdW-DF2, 17% in RPBE-D3, 24% in HSE06-D3 and 19% in ωB97M-V. None of those adsorbates had Si, so this case counts as unchecked. In 76 adsorptions of molecules on silicon and, less often, its oxide and nitride, mostly weak ones, the mean differences from our values corrected to CCSD(T) were 8% (0.05 eV) for r²SCAN+rVV10, 10% for rev-vdW-DF2, 12% for ωB97M-V, 15% for RPBE-D3 and 17% for HSE06-D3. In 70 random cases, two searches that were at least as thorough as this one differed by over 0.05 eV in five (by up to 1.2 eV, or about 50%), and in a sixth only one of them found a minimum with the molecule whole. So a lower structure is missed in a few per cent or more. In 25 cases, 1.3 to 2 times the area moved the energy by 0.02 eV on average (1%), and 0.19 at most. In 27 cases on nine crystalline faces, a slab half as thick again moved it by 0.01 eV on average (1%) and 0.08 at most, but on rutile TiO₂(110) the thickness moved it by up to 0.3 eV (12%).", "adsorption_energy_eV": {"r²SCAN+rVV10": -1.75, "rev-vdW-DF2": -1.63, "RPBE-D3": -1.44, "HSE06-D3": -1.9, "ωB97M-V": -1.89}, "agreement": "The 5 functionals agree on the sign. They span 0.46 eV, or 26% of r²SCAN+rVV10's value.", "in_r²SCAN+rVV10": {"geometry": {"about": "A bond here is a distance within 0.4 Å of the sum of two covalent radii, or 0.3 Å with H.", "binding": "Its Si is bonded to 1 O of the surface.", "bonds_to_the_surface": {"adsorbate Si (which had bonds to 3 H) to surface O (which had bonds to 2 Zr)": {"ang": [1.63], "bond_index_ICOBI": [0.8]}}, "height_of_its_lowest_Si_over_the_outermost_O_ang": 1.47, "its_most_changed_bonds_free_and_adsorbed_ang": {"Si–H": [[1.482, 1.496], [1.482, 1.486], [1.482, 1.483]]}, "angles_free_and_adsorbed_deg": {"at its bonded Si": [[111.5, 111.5, 111.5], [107.6, 108.5, 110.2]]}, "largest_move_in_the_slab_but_for_H_ang": {"O": 0.18}, "shortest_distance_to_its_periodic_images_ang": 9.85}, "parts_of_the_energy_eV": {"straining_the_slab": 1.26, "straining_the_adsorbate": 0.02, "joining_the_two_in_those_shapes": -3.03}, "rVV10's_term_within_the_whole_eV": -0.2, "bader_charges_e": {"net_on_the_adsorbate's_atoms": 0.81, "at_its_closest_bonds_before_and_after": {"adsorbate Si (which had bonds to 3 H)": [2.07, 2.94], "surface O (which had bonds to 2 Zr)": [-1.21, -1.56]}}, "dipole_of_the_free_adsorbate_debye": 0.02, "shift_of_the_vacuum_level_on_adsorption_eV": -0.03, "moments_muB": {"free_adsorbate": 1.0, "clean_slab": 0.0, "slab_with_the_adsorbate": 1.0, "of_which_on_the_adsorbate_by_hirshfeld": 0.03, "largest_on_an_atom_of_the_slab": {"Zr": 0.6}}, "vibrations": {"about": "Harmonic and unscaled. The slab is fixed but for atoms bonded to the adsorbate (unless 6.5 or more times as heavy as their partner), so some modes are partly the slab's. The zero-point change is with all of it fixed. The adsorbed list has only modes with over 12% of their kinetic energy on the adsorbate, so it may lack the Si–O stretching against the surface, in which mostly the slab's lighter atom moves. Modes against the surface are rough, and those under 100 cm⁻¹ aren't listed.", "free_per_cm": [2242, 2241, 2203, 932, 931, 718], "adsorbed_per_cm": [2214, 2202, 2143, 972, 950, 946, 926, 724, 714, 333, 273, 215, 189], "change_of_zero_point_energy_on_adsorption_eV": 0.15}, "structure": {"about": "In Å, from the slab's nearest atom, with z along the outward normal.", "cell_ang": [[11.97, 0.0, 0.0], [-4.981, 11.115, 0.0], [0.0, 0.0, 26.0]], "adsorbate": ["Si 0.57 0.59 1.41", "H 1.65 1.60 1.14", "H -0.53 1.29 2.13", "H 1.14 -0.48 2.26"], "nearest_atoms_of_the_slab": ["O 0.00 0.00 0.00", "O 3.44 2.66 -0.66", "Zr 1.55 3.05 -1.51", "O -0.37 2.53 -0.98", "O 1.96 1.04 -2.05", "O 2.80 -0.97 -0.54", "Zr -1.77 0.95 -1.01", "Zr 0.99 -0.96 -1.65", "Zr 4.02 0.59 -1.25", "O -2.84 2.79 -0.57"]}}, "orbital_levels_from_the_vacuum_eV": {"about": "A thin slab's edges differ from a thick crystal's, and may be those of either face. An empty level within 1.2 eV of the vacuum is left out.", "r²SCAN+rVV10": {"clean_slab_over_the_whole_zone": {"highest_filled": -6.85, "lowest_empty": -2.74}, "free_adsorbate": {"highest_filled": -5.62, "lowest_empty": -2.9}, "with_the_adsorbate_on_the_mesh": {"highest_filled": -3.02, "lowest_empty": -2.69, "shares_of_those_on_the_adsorbate": [0.05, 0.0]}}, "HSE06": {"clean_slab_over_the_whole_zone": {"highest_filled": -7.54, "lowest_empty": -2.34}, "free_adsorbate": {"highest_filled": -5.98, "lowest_empty": -2.91}, "with_the_adsorbate_on_the_mesh": {"highest_filled": -3.17, "lowest_empty": -2.33, "shares_of_those_on_the_adsorbate": [0.06, 0.0]}}}, "runs_below": "They are those on the slab with its adsorbate, and any that ran out of memory. The references' had like inputs, and are left out with their warnings. The first steps were stopped after six on purpose, which the DFT code can call a failure.", "run_times": ["search for poses with the learned potential PET-MAD-S 1.6.0 and D3 (112 atoms): 1,090 s on 16 vCPUs (AMD EPYC).", "r²SCAN+rVV10 first steps from several poses in the DFT code, 3 runs (112 atoms): 496 to 677 s each on 8 vCPUs (AMD EPYC, Intel Xeon).", "r²SCAN+rVV10 relaxation, 4 runs (112 atoms): 256 to 921 s each on 8 vCPUs (AMD EPYC, Intel Xeon).", "r²SCAN+rVV10 forces at displaced structures, for vibrations, in the DFT code (112 atoms): 4,398 s on 8 vCPUs (Intel Xeon).", "r²SCAN+rVV10 single point, 2 runs (112 atoms): 153 to 768 s each on 8 vCPUs (AMD EPYC, Intel Xeon).", "rev-vdW-DF2 and RPBE single points (112 atoms): 164 s on 8 vCPUs (AMD EPYC).", "HSE06 single point (112 atoms): 1,918 s on 8 vCPUs (Intel Xeon).", "run in the DFT code that needed more memory: 472 s on 8 vCPUs (AMD EPYC).", "ωB97M-V single point (112 atoms): 3,782 s on 16 vCPUs (AMD EPYC)."]}